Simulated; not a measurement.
{"formula": "TiTa2Pd", "space_group": "P4mm", "property": "plasma frequency and Fermi velocity", "method": {"name": "r²SCAN", "program": "The DFT code and BoltzTraP2 26.3.1", "known_error": "In our tests on 28 metals, its plasma frequencies missed the measured ones by 13% in the median and were mostly too high, most of all in the magnets Fe and FeSn, at 1.7 and 2.6 times the measured."}, "notes": ["BoltzTraP2 interpolated the bands from 264 irreducible k-points. The sums over the Fermi surface are at 300 K, without spin–orbit coupling. The plasma frequency is Drude's, unscreened. All electrons are taken to have one mean free path λ, which isn't calculated. Correlations that make electrons heavier are left out."], "values": {"plasma_frequency_eV": 5.09, "rms_fermi_velocity_1e5_m_per_s": 4.72, "resistivity_times_mean_free_path_1e-16_ohm_m2": 9.43, "lowest_plasma_frequency_eV": 3.99, "highest_plasma_frequency_eV": 5.56, "resistivity_times_mean_free_path_along_best_axis_1e-16_ohm_m2": 7.99, "resistivity_times_mean_free_path_along_worst_axis_1e-16_ohm_m2": 14.7}, "structure": {"cell": {"a": 3.242, "c": 6.405}, "sites": [["Ti", "1a", 0, 0, 0], ["Ta", "1a", 0, 0, 0.4965], ["Ta", "1b", 0.5, 0.5, 0.2462], ["Pd", "1b", 0.5, 0.5, 0.7522]], "relaxed_in": "r²SCAN", "starting_structure": "a calculated one from the Alexandria database"}, "ground_state": {"method": "r²SCAN", "program": "dft", "energy_above_hull_meV_per_atom": 67, "magnetic_order": "none"}, "notes_on_the_results": {"notes": ["The plasma frequency is 5.56 eV in the ab plane and 3.99 along c, with a root mean square of 5.09. On their own k-mesh, these sums have 0.75 states per eV and atom at the Fermi level.", "The resistivity times λ is 7.99 × 10⁻¹⁶ Ω m² in the ab plane and 14.7 along c, with a harmonic mean of 9.43."]}, "run_times": {"this_property": ["r²SCAN single point with band energies, 3 runs (4 atoms, 648 k-points): from 12 s (bands at 320 k-points) to 14 s (bands at 264 k-points) on 4 vCPUs (AMD EPYC), summing to 39 s.", "BoltzTraP2, band interpolation and Boltzmann transport, 2 runs (4 atoms, 5 bands): 7 s (108 irreducible k-points) and 7 s (264 irreducible k-points) on 4 vCPUs (AMD EPYC).", "Together these used 3.5 vCPU-minutes."]}}